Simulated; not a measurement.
{"formula": "K2Mg2TeO6", "space_group": "C2/m", "property": "elastic stiffness", "method": {"name": "r²SCAN, from the stresses under strains of about 1% with the atoms relaxed, at 0 K", "program": "dft", "known_error": "In our tests of r²SCAN on semiconductors and insulators without moments, the bulk modulus was typically 6% from the measured one (167 crystals), and the shear modulus 4%, mostly too high (57)."}, "notes": ["The constants are the independent ones, in Voigt's notation, with x along a and y in the plane of a and b.", "The first three moduli are a polycrystal's, as Hill's means of Reuss's and Voigt's bounds, and they give the sound speeds and the Debye temperature. The hydrostatic bulk modulus is a single crystal's, in the limit of zero pressure. The minimum conductivity is Cahill's estimate of what vibrations alone would carry in the same solid fully disordered, at high temperature, and isn't the crystal's.", "An elastically stable crystal can still have unstable vibrations.", "The values leave out spin–orbit coupling.", "The remaining notes are on the crystal's structure and ground state.", "The gap in r²SCAN is typically 20 to 30% too narrow, by our tests."], "values": {"bulk_modulus_GPa": 81.6, "shear_modulus_GPa": 47.0, "young_modulus_GPa": 118, "poisson_ratio": 0.26, "elastically_stable": true, "elastic_constants_GPa": {"C11": 179, "C12": 62.5, "C13": 21.7, "C22": 207, "C23": 26.3, "C33": 146, "C44": 30.9, "C55": 23.8, "C66": 67.4, "C15": -5.3, "C25": 4.9, "C35": -2.1, "C46": 5.5}, "density_g_per_cm3": 3.83, "hydrostatic_bulk_modulus_GPa": 79.6, "bulk_modulus_bounds_GPa": [79.6, 83.7], "shear_modulus_bounds_GPa": [41.6, 52.5], "universal_anisotropy_index": 1.4, "bulk_over_shear_modulus": 1.74, "young_moduli_along_x_y_z_GPa": [157, 181, 141], "linear_compressibilities_along_x_y_z_per_TPa": [3.9, 2.89, 5.77], "longitudinal_sound_speed_km_per_s": 6.14, "transverse_sound_speed_km_per_s": 3.5, "mean_sound_speed_km_per_s": 3.89, "debye_temperature_K": 483, "minimum_lattice_thermal_conductivity_W_per_m_K": 1.3}, "structure": {"cell": {"a": 5.357, "b": 9.147, "c": 6.515, "beta": 107.88}, "sites": [["K", "4g", 0, 0.1745, 0], ["Mg", "4h", 0, 0.335, 0.5], ["Te", "2c", 0, 0, 0.5], ["O", "4i", 0.2445, 0, 0.3328], ["O", "8j", 0.2142, 0.1556, 0.6698]], "relaxed_in": "r²SCAN", "starting_structure": "a calculated one, made by putting other elements into a structure from the Materials Project or the Crystallography Open Database and relaxing it with the learned potential PET-OMat"}, "ground_state": {"method": "r²SCAN", "program": "dft", "energy_above_hull_meV_per_atom": 0, "magnetic_order": "none"}, "run_times": {"this_property": ["r²SCAN relaxation in a fixed cell for the elastic constants, 9 runs (11 atoms, 135 k-points): from 8 s (2 steps) to 30 s (4 steps) on 4 vCPUs, summing to 2.9 min."]}}